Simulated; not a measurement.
{"formula": "LiSc3Br8", "space_group": "R-3m", "property": "barrier to an atom's migration", "of": {"atom": "Li", "mechanism": "vacancy", "path": "the easiest"}, "method": {"name": "r²SCAN+rVV10 in a supercell, on paths from nudged elastic bands in the learned potential PET-OMat", "program": "The DFT code, with UPET 0.3.1 and ASE 3.30 for the paths", "known_error": "For vacancies in eight pure metals in our tests, plain r²SCAN missed measured barriers by 0.12 eV on average."}, "notes": ["The barrier is the least energy, above the lowest form of one isolated vacancy, at which the hops that were found join into an endless path. The energy to make the vacancy, its binding to other defects, and zero-point motion are left out.", "The supercell has 48 atoms and repeats every 10.9 Å, with the crystal's lattice held. The vacancy is neutral, since the crystal comes out as a metal. If the real one has a gap, its vacancy may be charged, and have another barrier.", "The potential's own figures and the size corrections come from structures that the learned potential PET-OMat relaxed and DFT didn't. The potential was trained on PBE.", "Each energy has its own size correction, for the strain between the defect and its periodic copies, which the potential finds in a cell of 288 atoms.", "The limiting hop is that of DFT's path, and needn't be the one that sets the potential's own barrier.", "The search follows a limited number of forms and hops, and can miss a lower path.", "Fixed settings of the search for hops, unless a run says otherwise: BFGS relaxes the defect's forms to 0.015 eV/Å or for 150 steps, whichever comes first. Each hop is first relaxed halfway along, in up to 5 of the roomiest ways past the atoms in between. Only hops that may bear on a barrier, and a few more, get a band, by one of those ways. Another way gets one only if its middle lies below that band's top, so a lower way can be missed. A band starts with 5 to 9 images between its ends, and has springs of 1 eV/Å² and the improved tangent. FIRE moves it to 0.3 eV/Å or for 25 steps, and then, with its top image climbing and looser limits for the others, to 0.04 eV/Å or for 80 steps. A band that passes a resting place is split there. A top image that hasn't settled is then moved on its own, by BFGS. A hop is given up if its ends relax to other places, if over 0.12 eV/Å is left on its top image, or if an atom jumps over 2.2 Å between images. In a larger cell BFGS relaxes each form and saddle to 0.01 eV/Å or for 110 steps, with a saddle kept from moving along its unstable mode, or along its band if none is found. It counts as lost there if its fastest atom's distance to one of its 4 nearest neighbours changes by over 0.3 Å. Any band still running 120 minutes into the search is stopped, and so is any relaxation at 180 minutes.", "Fixed settings of the denser bands in PET-OMat: up to 12 hops that still have no saddle, and may decide the easiest path or the barrier that was asked for, get such bands from two starts, and keep the lower. Those have 7 to 35 images between their ends, whatever number the run has set, and springs of 5 eV/Å². FIRE moves them whole for up to 250 steps, and only then do their top images climb, by BFGS. They are given up 220 minutes into the search, and in this potential the search's other two limits on time are 180 minutes longer than usual.", "Fixed settings of DFT's correction of a hop: it takes up to 10 quasi-Newton steps, which start from the potential's force constants and move no atom over 0.2 Å. They end once the next is predicted to change the energy by under 0.02 eV, or 0.06 after the last that is allowed, and that change is added. A saddle whose first forces reach 0.15 eV/Å (rms) is also tested by a step off it, if any step is left.", "The remaining notes are on the crystal's structure and ground state.", "Without a U, r²SCAN+rVV10 can turn an insulating oxide or halide with moments into a metal.", "r²SCAN+rVV10 can give a metal moments that are too large, or that the real one lacks, and can choose the wrong order."], "caution": "Some of these results are doubtful; see the notes after them.", "values": {"barrier_by_its_own_sites_alone_eV": 0.61, "path_crosses_the_crystal": "along [−1 1 1]", "hops_calculated_in_DFT": [{"between": "two Li sites", "length_Å": 7.75, "direction": "along [−1 1 1]", "saddle_above_the_lowest_form_eV": 0.61}, {"between": "two Li sites", "length_Å": 7.75, "direction": "along ⟨211⟩", "saddle_above_the_lowest_form_eV": 0.62}], "neighbours_of_the_moving_atom": {"at_the_limiting_saddle": "3 Br at 2.42 to 2.45 Å", "nearest_other_atom_there": "Br at 3.41 Å", "nearest_Br_there_had_they_not_moved": "2.26 Å", "nearest_Br_when_it_is_on_its_lattice_site": "6 at 2.69 Å"}, "size_correction_in_the_barrier_eV": -0.01, "by_the_learned_potential_alone": {"barrier_by_its_own_sites_alone_eV": 0.71, "energies_along_the_limiting_hop_without_size_correction_eV": [0.0, 0.21, 0.42, 0.5, 0.73, 0.65, 0.68, 0.75, 0.47, 0.25, 0.0], "limiting_hop_bows_by_Å": 1.1}}, "structure": {"cell": {"a": 7.621, "c": 19.126}, "sites": [["Li", "3a", 0, 0, 0], ["Sc", "9e", 0.5, 0, 0], ["Br", "6c", 0, 0, 0.2484], ["Br", "18h", 0.1666, 0.8334, 0.0812]], "relaxed_in": "r²SCAN+rVV10", "starting_structure": "a calculated one from the Alexandria database"}, "ground_state": {"method": "r²SCAN+rVV10", "program": "dft", "energy_above_hull_meV_per_atom": 0, "magnetic_order": "ferromagnetic", "kind_of_order_is_decided_in_this_method": false}, "notes_on_the_results": {"notes": ["Only hops between Li's own sites were tried, and the limiting one is 7.75 Å long, while Sc has like sites 3.81 Å from them. A path by way of those is probably lower, so this needn't be Li's real barrier. In three zinc-blende alloys, an ion's barrier by such long hops was 1.7 to 2.3 times that by short ones, at a composition where it had most of the sites.", "In PET-OMat the perfect supercell is slightly unstable: relaxed from small random shifts, its atoms end up to 0.11 Å from their sites, and its energy falls by 0.8 meV per atom, or 0.04 eV in all. The hops are those of the distorted supercell, with one of each kind standing for the rest.", "The search tries no hop longer than 8.4 Å, and the 0.61 eV hop is nearly that long, so it may have missed a lower path.", "In the potential, and before any correction for the cell's size, the limiting hop has a resting place on the way, 0.10 eV below the saddle.", "The supercell's net moment is 7.0 μB with the vacancy at rest, and 7.0 at the saddle. Each was started from one pattern of spins, and other states of the spins or orbitals, which weren't searched, could shift the barrier.", "On the potential's vacancy and saddle, r²SCAN+rVV10 found forces of 0.10 eV/Å (rms). Relaxing them in r²SCAN+rVV10 moved atoms by up to 0.14 Å. That took 4 steps for the vacancy and 2 steps for the saddle.", "Of 4 candidate hops, the potential has a finished band for each. With no correction for the cell's size, it has the limiting hop's top at 0.75 eV. The lowest hops that this calculation left to the potential are one of 7.62 Å along [110], with its top at 0.86 eV by a path that bows 3.8 Å; one of 7.62 Å along a, at 0.94 eV by a path that bows 3.7 Å.", "By the potential alone, on structures that it relaxed and with its size corrections, joining hops into one network in the (−1 1 1) plane takes no more than its own easiest path. The search tries no hop longer than 8.4 Å, and that network's highest hop is nearly that long, so it may have missed a lower path.", "Joining hops into one network in all three directions takes 0.62 eV, by a calculation that rests partly on structures which only the potential relaxed. The search tries no hop longer than 8.4 Å, and the 0.62 eV hop is nearly that long, so it may have missed a lower path. The 0.62 eV is by Li's own sites alone, and a path by way of Sc's is probably lower.", "To the potential this lattice is squeezed, with a mean pressure of 1.4 GPa, which can shift its own values. PET-OMat takes no spins as input, and learned mostly from parallel ones.", "In the supercell the potential has 0.76 eV for the saddle that limits its own easiest path, and on the same structures, with no atom moved, a second potential, MACE-MPA-0, has 0.71 eV.", "The remaining notes are on the crystal's structure and ground state.", "The crystal's relaxation began in space group C2/m with 12 atoms in the primitive cell, and ended within 0.03 Å of the higher symmetry of space group R-3m.", "The magnetic order is undecided, since the lowest states are too close to rank with confidence."]}, "run_times": {"this_property": ["The learned potential PET-OMat, relaxations and nudged elastic bands for a vacancy's hops, then single points of the smaller cell in MACE-MPA-0 (47 atoms, at least 4 paths, minima and saddles relaxed again with 287 atoms): 35 min on 16 vCPUs (AMD EPYC).", "The learned potential PET-OMat, finite-difference Hessian to precondition DFT's steps, 3 runs (47 atoms): 23 to 31 s each on 4 vCPUs (AMD EPYC), summing to 80 s.", "r²SCAN+rVV10 single point, 11 runs (47 atoms, 45 k-points, spin-polarised): 44 s to 3.4 min each on 16 vCPUs, summing to 15 min.", "Together these used 13 vCPU-hours."]}}